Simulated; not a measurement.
{"formula": "CuB4O7", "space_group": "Cmcm", "property": "orbital make-up of the electronic states", "method": {"name": "r²SCAN, with Löwdin's projections of the states", "program": "our DFT code", "known_error": "In our tests on 61 crystals, our DFT code and VASP agreed within 0.05 eV on a centre and 1 point on a share nine times in ten, but another choice of orbitals often changes a share by 10 to 60% of itself, and typically moves a centre by 0.1 eV, or by 0.3 for an early metal's d and 0.7 for a metal's p."}, "notes": ["Our DFT code projects the states on free atoms' orbitals, made orthogonal by Löwdin's method, and our own script averages over energy, so counts and shares are approximate.", "A shell's centre is the mean energy of the middle 80% of its filled states, over all its element's atoms, and its marks are the means around their 10% and 90% points. Its count includes its share of the bonds, so a formally empty shell has one too.", "What a shell has below the lowest energy that is counted, as in the 2s bands of N, O and F, is left out, so its count can be short.", "Energies are from the valence-band top, and states are counted down to −12 eV. A shell may have gaps between its marks, so its centre is a mean and needn't be a level. Weight in a distant band can pull a mark far out, and the centre too.", "The shares of the highest filled and the lowest empty state are means over any states that are degenerate with them. Those within 0.3 eV can differ, since a flatter band nearby can outweigh that state.", "The rest of the states lies in shells that aren't named, such as most elements' outer s, or in no orbital, as between the atoms. Most metals' empty p shells aren't projected on, so their neighbours' counts and shares take in part of that weight.", "The remaining notes are on the crystal's structure and ground state.", "r²SCAN can choose the wrong magnetic order, or give one to a crystal that really has none."], "caution": "The crystal's structure or ground state is in some doubt; see the notes after the results.", "values": {"filled_shells": {"Cu 3d": {"electrons_per_atom": 9.2, "centre_eV": -1.74, "lower_mark_eV": -4.3, "upper_mark_eV": -0.4}, "B 2p": {"electrons_per_atom": 1.1, "centre_eV": -6.57, "lower_mark_eV": -8.9, "upper_mark_eV": -3.4}, "O 2p": {"electrons_per_atom": 4.9, "centre_eV": -4.31, "lower_mark_eV": -8.6, "upper_mark_eV": -0.9}}, "shares_within_0.3_eV_of_the_valence_band_top_percent": {"Cu 3d": 58, "O 2p": 36, "B 2p": 1, "the rest": 5}, "shares_within_0.3_eV_of_the_conduction_band_bottom_percent": {"Cu 3d": 67, "O 2p": 26, "B 2p": 1, "the rest": 5}, "shares_of_the_highest_filled_state_percent": {"Cu 3d": 59, "O 2p": 36, "B 2p": 1, "the rest": 4}, "shares_of_the_lowest_empty_state_percent": {"Cu 3d": 69, "O 2p": 23, "B 2p": 2, "the rest": 6}}, "structure": {"cell": {"a": 10.8, "b": 6.475, "c": 5.108}, "sites": [["Cu", "4c", 0, 0.2209, 0.25], ["B", "8e", 0.2031, 0, 0], ["B", "8g", 0.1139, 0.6869, 0.25], ["O", "4c", 0, 0.576, 0.25], ["O", "8g", 0.2205, 0.5226, 0.25], ["O", "16h", 0.127, 0.1834, 0.5201]], "relaxed_in": "r²SCAN", "starting_structure": "a calculated one from the Materials Project"}, "ground_state": {"method": "r²SCAN", "program": "our DFT code", "energy_above_hull_meV_per_atom": 25, "magnetic_order": "antiferromagnetic"}, "notes_on_the_results": {"notes": ["The remaining notes are on the crystal's structure and ground state.", "Without a U, the gap in r²SCAN of a compound with moments on an open d shell can be several times too narrow."]}, "run_times": {"this_property": ["Our DFT code, r²SCAN single point with density of states (48 atoms, 5×5×5 k-mesh, 10×10×10 k-mesh for the density of states, spin-polarised): 2.0 min on 16 vCPUs (AMD EPYC)."]}}